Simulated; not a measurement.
{"formula": "Sn4Sb2TeSe", "space_group": "Fmm2", "property": "orbital make-up of the electronic states", "method": {"name": "r²SCAN+rVV10, with Löwdin's projections of the states", "program": "our DFT code", "known_error": "In our tests on 61 crystals, our DFT code and VASP agreed within 0.05 eV on a centre and 1 point on a share nine times in ten, but another choice of orbitals often changes a share by 10 to 60% of itself, and typically moves a centre by 0.1 eV, or by 0.3 for an early metal's d and 0.7 for a metal's p."}, "notes": ["Our DFT code projects the states on free atoms' orbitals, made orthogonal by Löwdin's method, and our own script averages over energy, so counts and shares are approximate.", "A shell's centre is the mean energy of the middle 80% of its filled states, over all its element's atoms, and its marks are the means around their 10% and 90% points. Its count includes its share of the bonds, so a formally empty shell has one too.", "Energies are from the Fermi level, and states are counted down to −17 eV. A shell may have gaps between its marks, so its centre is a mean and needn't be a level. Weight in a distant band can pull a mark far out, and the centre too.", "Densities of states are of both spins, and are converged to about 5%, except beside narrow peaks and in dips. Those at the Fermi level are averaged over about 0.1 eV, so beside a steep edge they take in its tail.", "The rest of the states lies in shells that aren't named, such as most elements' outer s, or in no orbital, as between the atoms.", "These states are calculated without spin–orbit coupling, which would split Sb 5p, Se 4p, Sn 5p and Te 5p."], "values": {"filled_shells": {"Sn 5s": {"electrons_per_atom": 1.7, "centre_eV": -6.68, "lower_mark_eV": -10.1, "upper_mark_eV": -1.5}, "Sn 5p": {"electrons_per_atom": 2.1, "centre_eV": null, "lower_mark_eV": null, "upper_mark_eV": -0.9}, "Sb 5s": {"electrons_per_atom": 1.7, "centre_eV": -9.3, "lower_mark_eV": -10.8, "upper_mark_eV": -4.5}, "Sb 5p": {"electrons_per_atom": 3.4, "centre_eV": -3.0, "lower_mark_eV": -7.3, "upper_mark_eV": -0.7}, "Te 5s": {"electrons_per_atom": 1.8, "centre_eV": -11.79, "lower_mark_eV": -12.3, "upper_mark_eV": -6.9}, "Te 5p": {"electrons_per_atom": 4.2, "centre_eV": -3.37, "lower_mark_eV": -7.0, "upper_mark_eV": -1.2}, "Se 4p": {"electrons_per_atom": 4.5, "centre_eV": -3.51, "lower_mark_eV": -6.7, "upper_mark_eV": -1.6}}, "states_at_the_fermi_level_per_eV_per_atom": 0.44, "mean_states_per_eV_per_atom_in_ranges_from_the_fermi_level": {"−1.5 to 0 eV": 0.41, "−0.3 to 0 eV": 0.39, "0 to 0.3 eV": 0.41, "0 to 1.5 eV": 0.36}, "shares_at_the_fermi_level_percent": {"Sb 5p": 32, "Sn 5p": 30, "Sn 5s": 18, "Te 5p": 7, "Se 4p": 5, "Sb 5s": 2, "Te 5s": 1, "the rest": 4}, "states_at_the_fermi_level_per_eV_per_atom_of_its_element": {"Sn 5s": 0.16, "Sn 5p": 0.27, "Sb 5s": 0.044, "Sb 5p": 0.57, "Te 5s": 0.029, "Te 5p": 0.27, "Se 4p": 0.18}}, "structure": {"cell": {"a": 8.636, "b": 12.304, "c": 8.707}, "sites": [["Sn", "8c", 0, 0.2449, 0], ["Sn", "8d", 0.2374, 0, 0.2359], ["Sb", "8b", 0.25, 0.25, 0.2539], ["Te", "4a", 0, 0, 0.501], ["Se", "4a", 0, 0, 0.016]], "relaxed_in": "r²SCAN+rVV10", "starting_structure": "a calculated one from the Alexandria database"}, "ground_state": {"method": "r²SCAN+rVV10", "program": "our DFT code", "energy_above_hull_meV_per_atom": 37, "magnetic_order": "none"}, "notes_on_the_results": {"notes": ["Part of Sn 5p lies far down, among the s bands, which pull its lower mark down to −10.5 eV, and can pull its centre too, which comes out at −3.83 eV, so neither is given as a value.", "Within 1.5 eV of the Fermi level the density of states, per eV and atom and averaged over about 0.1 eV, is highest (0.60) at the upper end of that range. Within 1.5 eV of the Fermi level it is lowest (0.13) at +0.80 eV."]}, "run_times": {"this_property": ["Our DFT code, r²SCAN+rVV10 single point with density of states (8 atoms, 7×7×7 k-mesh, 12×12×12 k-mesh for the density of states): 46 s on 16 vCPUs (AMD EPYC)."]}}